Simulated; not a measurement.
{"film": "amorphous Ga–Zn oxide (Ga:Zn = 2:1)", "defect": "an oxygen vacancy", "method": "Plane-wave PAW DFT in VASP 6.6.1, with the potentials In_d, Ga_d_GW, Zn, O and H, at 450 eV, in a periodic amorphous cell of about 72 metal atoms, made self-consistent at the one k-point (¼, ¼, ¼). Each run begins with a rough one in PBEsol, which in a charged cell gives a BRMIX warning, as it starts from neutral atoms. Every run is a single point at a structure that r²SCAN relaxed in our DFT code, in a cell that a learned potential had quenched. A defect's structure is a minimum from a search about one site. It needn't be the lowest there, nor its charge the stable one. The cell has one defect for about 100 O, and a uniform background cancels any charge. Its O are matched to the perfect film's by the least movement, which also names any vacant site, and a distance from the defect is from the nearest of that site and its H. r²SCAN and LAK are meta-GGAs, and HSE06 is a screened hybrid. A shift is a core electron's binding energy, as XPS sees it, less its element's mean in the perfect cell. An initial-state shift has no hole, and is that of the depth of r²SCAN's 1s level, for the metals too. A shift with the hole comes from the cost in total energy of taking an electron from one atom's O 1s, In 3d, Ga 2p or Zn 2p shell and out of the cell, while the valence electrons relax, without spin, and the atoms and the other core electrons are held. That cost less the 1s level's depth is set against its mean over eight O, or two atoms of that metal, drawn at random from the perfect cell, and the difference is added to the initial-state shift. A defect's cell is aligned with the perfect one on the levels of the half of the atoms that lie furthest from the defect. The atoms described are any hydroxyl's O, the nearest metal to any H on metal and, where electrons are trapped, the nearby metal or pair of metals whose spheres gain most s electrons in r²SCAN. Beside an H, those must also match the metals that hold the electrons in our DFT code. If that leaves no O or no metal, the most changed one is added, which is that within 4 Å whose 1s level the defect moves most, up or down. In, Ga and Zn count as bonded to O within 2.65, 2.35 and 2.5 Å, and to H within 2.45, 2.2 and 2.25, and H to O within 1.3.", "film's_making": "The film is modelled by 8 cubic, periodic and stoichiometric cells of 168 atoms, with no surface and no hydrogen of their own. A learned potential cooled each from a melt, at 10 K/ps from 1,900 to 700 K, at no pressure. r²SCAN relaxed the cells to zero pressure, though a cube keeps a shear stress of about 1 GPa, and aged them: it put a vacancy (neutral, and +2) or a proton at each O, or a hydride beside each metal atom, relaxed, undid that and relaxed again, and kept any form that was over 0.04 eV lower with no O–O or metal–metal bond. A wider search can still find lower ones. A sputtered or ALD film isn't made so, and its structure may differ.", "known_errors": "An initial-state shift can have the wrong sign beside a defect: in our first 450 or so defects, r²SCAN's hole added 0.4 to 1.0 eV at a hydroxyl, and took 0.3 to 1.0 eV from a metal with trapped electrons, 0.2 ± 0.1 from a hydride's metal and 0.1 ± 0.2 from an O beside a vacancy. Beside a charged defect that was alone, with no free carriers, the shifts would be roughly 0.2 eV higher for each positive charge and lower for each negative one, which can be 100% of them, and that isn't added. The few drawn atoms leave the zero of the shifts with a hole unsure by about 0.04 eV, or 8% of a shift of 0.5 eV. In five defects' cells, a cutoff of 600 eV or four k-points moved r²SCAN's shifts by at most 0.01 eV, or 2% of their mean size. Between gases, such shifts were within about 5% of those of PySCF with all electrons, though each metal had only two or three gases. No larger cell was tried, and no second code has repeated a film.", "lab_check": "Against hydroxyls' measured O 1s shifts in eight crystalline hydroxides and oxyhydroxides, r²SCAN's were 14% (0.16 eV) off on average, mostly too small, which passes our bar of 25%. LAK's and HSE06's were 12% off. In amorphous InGaZnO₄, ZnGa₂O₄ and ZnAl₂O₄, seven separations of O 1s from a metal's line, less the same in that metal's own oxide, were 92% (0.23 eV) off in r²SCAN, which misses that bar, though the sources themselves scatter by 0.1 to 0.3 eV. The shifts of metal–metal bonds in GaSe and InSe had the right sign and were 33% too small, but are too few for a test. No shift at a vacancy or a hydride was checked.", "series": "XPS shifts: oxygen vacancies in amorphous Ga–Zn oxide (Ga:Zn = 2:1)", "cell": {"name": "cell 6, site 108", "atoms_with_no_defect": "Ga48 Zn24 O96", "side_Å": 12.84, "film's_density_g/cm³": 5.08}, "charge": "0", "metals_about_the_vacant_site_in_the_perfect_film": "Ga2Zn", "atoms_within_4_Å_of_the_defect_or_described_below,_by_their_numbers_in_this_cell,_xyz_in_Å": "the vacant site: 0.00 0.00 0.00; Zn 56: 0.20 -0.69 -1.43; Ga 9: 1.36 0.99 0.00; Ga 13: -2.40 -0.27 0.15; O 166: -1.70 -1.30 -1.23; O 146: -1.73 -0.72 1.87; O 118: -2.24 1.61 -0.10; O 105: 0.71 2.40 -1.27; O 151: 1.55 2.21 1.40; Ga 43: -0.91 2.94 -0.56; O 124: 1.69 -2.00 -1.77; O 138: 3.14 0.32 -0.36; Ga 34: -0.34 -1.76 2.68; O 155: 1.06 -2.61 1.82; O 90: -0.43 -0.58 -3.57; Ga 12: 3.29 -1.11 -1.55; Zn 58: -1.73 -3.36 -1.03; Zn 48: 0.06 3.13 2.38", "atoms": [{"line": "O 1s of atom 138", "is": "the most changed O within 4 Å", "neighbours_(and_how_many_O_each_metal_has)": "Ga at 1.86 Å (4 O), Ga at 1.89 Å (4 O), Ga at 1.95 Å (3 O)", "from_the_defect_Å": 3.18, "in_the_perfect_film": "Ga at 1.88 Å (4 O), Ga at 1.90 Å (4 O), Ga at 1.94 Å (4 O)", "moved_from_there_Å": 0.11, "initial-state_shift_in_r²SCAN_eV": 0.18, "of_which_the_change_from_the_perfect_film_eV": -0.45, "shift_with_the_hole_eV": {"r²SCAN": 0.09, "LAK": 0.08, "HSE06": 0.07}}, {"line": "Ga 2p of atom 9", "is": "a metal with a share of the trapped electrons", "neighbours": "O at 1.87, 1.95 and 2.01 Å; nearest metal Zn at 2.49 Å", "from_the_defect_Å": 1.68, "in_the_perfect_film": "O at 1.82, 1.83, 1.90 and 1.93 Å; nearest metal Ga at 3.01 Å", "moved_from_there_Å": 0.22, "s_electrons_gained_in_r²SCAN": 0.13, "initial-state_shift_in_r²SCAN_eV": -0.09, "of_which_the_change_from_the_perfect_film_eV": -0.11, "shift_with_the_hole_eV": {"r²SCAN": -0.58, "LAK": -0.6, "HSE06": -0.64}}, {"line": "Zn 2p of atom 56", "is": "a metal with a share of the trapped electrons", "neighbours": "O at 2.01, 2.01 and 2.23 Å; nearest metal Ga at 2.49 Å", "from_the_defect_Å": 1.6, "in_the_perfect_film": "O at 1.93, 1.95, 2.01 and 2.05 Å; nearest metal Ga at 2.93 Å", "moved_from_there_Å": 0.38, "s_electrons_gained_in_r²SCAN": 0.07, "initial-state_shift_in_r²SCAN_eV": 0.88, "of_which_the_change_from_the_perfect_film_eV": 0.58, "shift_with_the_hole_eV": {"r²SCAN": 0.32, "LAK": 0.34, "HSE06": 0.28}}], "other_atoms_within_4_Å": {"columns": "the atom (and its neighbours), its distance from the defect in Å, its initial-state shift in r²SCAN, and the change in that from the perfect film, in eV", "rows": ["Ga 13 (4 O, was 5 O) 2.42 0.60 0.34", "O 166 (GaZn3) 2.47 0.59 0.45", "O 146 (Ga3) 2.65 0.81 0.35", "O 118 (Ga3) 2.76 0.76 0.22", "O 105 (Ga3) 2.81 0.15 -0.27", "O 151 (GaZn2) 3.04 -0.49 -0.15", "Ga 43 (4 O) 3.12 0.25 0.05", "O 124 (Ga2Zn) 3.16 0.01 -0.10", "Ga 34 (4 O) 3.23 0.06 0.15", "O 155 (Ga2Zn) 3.35 0.33 0.07", "O 90 (Ga2Zn2) 3.64 0.28 -0.05", "Ga 12 (4 O) 3.80 -0.14 -0.18", "Zn 58 (4 O) 3.91 0.34 0.19", "Zn 48 (4 O) 3.94 0.49 0.06"]}, "initial-state_shifts_in_r²SCAN_of_the_cell's_95_O": {"mean_change_from_the_perfect_film_of_the_9_within_4_Å_eV": 0.01, "greatest_eV": {"here": 0.84, "at_the_same_sites_in_the_perfect_film": 0.83}, "number_over_+0.8_eV": {"here": 2, "at_the_same_sites_in_the_perfect_film": 2}}, "mean_seconds_for_one_hole_on_16_vCPUs,_with_the_last_two_starting_from_r²SCAN's_orbitals": {"the start in PBEsol": 205, "r²SCAN": 259, "LAK": 277, "HSE06": 2098}, "run_times": ["r²SCAN ground state, with core levels and field gradients, in VASP, 2 runs (167 to 168 atoms): 411 to 544 s each on 16 vCPUs (Intel Xeon).", "single points with a core hole in r²SCAN, then LAK, then HSE06, in VASP, 3 runs (167 atoms): 2,459 to 3,357 s each on 16 vCPUs (AMD EPYC, Intel Xeon).", "LAK ground state, with core levels and field gradients, in VASP (167 atoms): 678 s on 16 vCPUs (Intel Xeon).", "HSE06 ground state, with core levels and field gradients, in VASP (167 atoms): 3,551 s on 16 vCPUs (AMD EPYC)."]}